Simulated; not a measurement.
{"guest": "F", "face": "W(100)", "about": "F in place of W, from the face inwards. That bears on whether it gathers at the face of a growing film of W, or is buried in it.", "method": "Plane-wave PAW DFT in VASP 6.6.1, with its usual datasets at 450 eV. rev-vdW-DF2 made the structures, from the proposals of the learned potential PET-MAD. RPBE, BEEF-vdW and r²SCAN+rVV10 are single points on those, with all lengths scaled to each one's own lattice. The face is an ideal one, in a small cell with no other defect, and energies are electronic unless they say otherwise. The slab is W56, 9.4 Å thick with its lowest 16 atoms held, in a cell of 0.81 nm² by 23 Å. Its k-mesh is 3×3 for structures and 4×4 shifted for energies, which are extrapolated from a Gaussian smearing of 0.2 eV, and have a dipole correction. The slab's runs have no spin, and each state was tested for a magnet from one start in rev-vdW-DF2. Against rev-vdW-DF2's, lengths are +0.8% in RPBE, +0.5% in BEEF-vdW, -0.1% in r²SCAN+rVV10. The guest is counted from HF less ½ H2, in the gas, and the atom that it replaces from solid W.", "search": "One W atom was replaced in each of 4 of its planes. At each site, PET-MAD relaxed 32 starts up to 1.5 Å off the site, and DFT the lowest one or two that stayed within 2.4 Å of it and left the other atoms on theirs. Any structure in which whole planes of the film had slid was set aside, even if lower, since these values are for the unfaulted film. The guest may be lower between the atoms, on top of the face, or where a neighbour has filled the site, none of which is sought here, and nor is any barrier.", "known_errors": ["Our check against measurements, mostly quoted ones, had only lone atoms in pure metals, with no halogen and only two on a lattice site. It added the interstitials' zero-point energies. For the deepest H's energy against the enthalpy of solution in the bulk, in 14 cases (H), rev-vdW-DF2 was off by a mean 0.11 eV (24% of their mean size), and by 21% in the changes between them, which met our mark. The first figure is 42% in RPBE, 52% in BEEF-vdW and 23% in r²SCAN+rVV10. For the face's state against the deepest, beside the enthalpy of segregation, in 15 cases (C, S, Si and H), rev-vdW-DF2 was off by a mean 0.29 eV (23% of their mean size), and by 56% in the changes between them, which missed our mark. The first figure is 25% in RPBE, 25% in BEEF-vdW and 30% in r²SCAN+rVV10. Those on a lattice site were off by 0.70 eV (50%) and 0.75 eV (79%), against measurements that we had marked beforehand as weak.", "In random samples, the differences between a case's states and tops moved by a mean 0.01 eV (1% of their mean size) and at most 0.10 eV, in 174 cases, with two more k-points each way in rev-vdW-DF2. Lone atoms' formation energies then moved by a mean 0.01 eV (1% of their mean size) and at most 0.14 eV, in 171 cases. The Bader charges' grid wasn't tested.", "Our DFT code, a second code with its own datasets, differed on the energies between states and tops by a mean 0.02 eV (1% of their mean size) and at most 0.14 eV, in 122 cases, and in r²SCAN+rVV10 by a mean 0.02 eV (1% of their mean size) and at most 0.15 eV, in 122 cases. It didn't repeat the formation energies.", "On lattice sites, a larger slab moved those differences in rev-vdW-DF2 by a mean 0.11 eV (13% of their mean size) and at most 0.53 eV, in 18 cases, and the formation energies by a mean 0.09 eV (5% of their mean size) and at most 0.59 eV, in 20 cases.", "Between the atoms, a larger slab moved those differences in rev-vdW-DF2 by a mean 0.08 eV (4% of their mean size) and at most 0.37 eV, in 9 cases, and the formation energies by a mean 0.05 eV (4% of their mean size) and at most 0.20 eV, in 9 cases.", "With three times the starts, on the same potential, 1 of 119 states and 1 of 15 tops were new or over 0.05 eV lower."], "sites": [{"site_under_the_outermost_atoms_Å": 0.0, "outcome": "No minimum was found with the guest on that site. DFT's starts ended 2 with the guest over 2.4 Å from the site."}, {"site_under_the_outermost_atoms_Å": 1.5, "the_guest_lies": "beside or over the vacancy, rather than in it", "formation_energy_eV": {"rev-vdW-DF2": 4.22, "RPBE": 4.78, "BEEF-vdW": 4.55, "r²SCAN+rVV10": 4.52, "range": "0.56 eV, 12% of their mean size", "signs": "agree"}, "energy_over_that_at_4.6_Å_eV": {"rev-vdW-DF2": -0.73, "RPBE": -0.58, "BEEF-vdW": -0.66, "r²SCAN+rVV10": -0.68, "range": "0.15 eV, 23% of their mean size", "signs": "agree"}, "in_rev-vdW-DF2": {"move_off_the_site_Å": 1.13, "height_over_the_clean_face's_outermost_atoms_Å": -2.6, "nearest_neighbours_Å": {"W": [2.16, 2.27, 2.33, 2.35, 2.41]}, "bader_charge_e": -0.8, "largest_move_of_a_film_atom_Å": 0.74, "it_and_its_neighbours_Å": "F 0.00 0.00 -2.60; W 0.01 0.07 -4.76; W 0.01 -2.24 -3.00; W -2.29 0.06 -3.03; W 2.31 0.06 -3.04; W 0.01 2.37 -3.02"}}, {"site_under_the_outermost_atoms_Å": 3.1, "the_guest_lies": "beside or over the vacancy, rather than in it", "formation_energy_eV": {"rev-vdW-DF2": 4.42, "RPBE": 4.84, "BEEF-vdW": 4.69, "r²SCAN+rVV10": 4.66, "range": "0.42 eV, 9% of their mean size", "signs": "agree"}, "energy_over_that_at_4.6_Å_eV": {"rev-vdW-DF2": -0.53, "RPBE": -0.52, "BEEF-vdW": -0.52, "r²SCAN+rVV10": -0.54, "range": "0.02 eV, 4% of their mean size", "signs": "agree"}, "in_rev-vdW-DF2": {"move_off_the_site_Å": 1.02, "height_over_the_clean_face's_outermost_atoms_Å": -3.1, "nearest_neighbours_Å": {"W": [2.24, 2.29, 2.33, 2.35, 2.39]}, "bader_charge_e": -0.78, "largest_move_of_a_film_atom_Å": 0.09, "it_and_its_neighbours_Å": "F 0.00 0.00 -3.10; W -1.63 -1.55 -3.08; W 0.73 -1.49 -4.67; W 0.69 -1.46 -1.41; W -1.56 0.79 -4.67; W -1.49 0.80 -1.41"}}, {"site_under_the_outermost_atoms_Å": 4.6, "the_guest_lies": "beside or over the vacancy, rather than in it", "formation_energy_eV": {"rev-vdW-DF2": 4.95, "RPBE": 5.36, "BEEF-vdW": 5.21, "r²SCAN+rVV10": 5.2, "range": "0.41 eV, 8% of their mean size", "signs": "agree"}, "in_rev-vdW-DF2": {"move_off_the_site_Å": 0.92, "height_over_the_clean_face's_outermost_atoms_Å": -5.56, "nearest_neighbours_Å": {"W": [2.25, 2.32, 2.36, 2.38, 2.41]}, "bader_charge_e": -0.77, "largest_move_of_a_film_atom_Å": 0.06, "it_and_its_neighbours_Å": "F 0.00 0.00 -5.56; W -0.04 0.01 -7.81; W 2.24 0.01 -6.20; W -0.04 -2.27 -6.20; W -0.04 2.29 -6.20; W -2.33 0.01 -6.20"}}], "doubts": ["Some of these results are doubtful; see the notes after them."], "notes_on_the_results": {"doubts": ["The state at 1.5 Å isn't the lowest that was found. A structure with one of the film's atoms moved by over 1.5 Å lies 5.85 eV lower, in rev-vdW-DF2 on the structures' mesh, and such structures weren't sought for themselves."]}, "run_times": ["rev-vdW-DF2 single points on a crystal at several volumes in VASP (1 atoms): 403 s on 16 vCPUs (AMD EPYC).", "RPBE single points on a crystal at several volumes in VASP (1 atoms): 21 s on 16 vCPUs (AMD EPYC).", "BEEF-vdW single points on a crystal at several volumes in VASP (1 atoms): 228 s on 16 vCPUs (Intel Xeon).", "r²SCAN+rVV10 single points on a crystal at several volumes in VASP (1 atoms): 94 s on 16 vCPUs (AMD EPYC).", "a search with the learned potential PET-MAD, 5 runs (56 atoms): 46 to 113 s each on 16 vCPUs (AMD EPYC).", "rev-vdW-DF2 relaxation of a slab in VASP, with the learned potential PET-MAD choosing the steps, 10 runs (56 atoms): 1,185 to 5,384 s each on 16 vCPUs (AMD EPYC, Intel Xeon).", "rev-vdW-DF2 single point on a slab in VASP, with Bader's charges by critic2, 5 runs (56 atoms): 681 to 838 s each on 16 vCPUs (AMD EPYC, Intel Xeon).", "RPBE, BEEF-vdW and r²SCAN+rVV10 single points on a slab in VASP, 4 runs (56 atoms): 2,592 to 5,602 s each on 16 vCPUs (AMD EPYC, Intel Xeon).", "rev-vdW-DF2 test for spin in VASP, 4 runs (56 atoms): 2,212 to 16,548 s each on 16 vCPUs (AMD EPYC).", "rev-vdW-DF2 relaxation of a molecule, and its single points in four functionals, in VASP, 2 runs (2 atoms): 132 to 278 s each on 16 vCPUs (AMD EPYC, Intel Xeon)."]}